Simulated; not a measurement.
{"formula": "Sr2YCoO6", "space_group": "I4/mmm", "property": "relaxed structure and formation energy", "method": {"name": "r²SCAN+U (U = 2.3 eV on Co)", "program": "dft", "known_error": "On oxides and halides with a U in our tests, it missed measured formation enthalpies by 0.03 eV per atom and volumes by 1% on average. Its competing phases and elements may have used any of our builds. Put on one zero, their energies agreed within 0.13 meV per atom in nine of ten, but about one magnetic run in fifty ended in another state."}, "notes": ["A learned potential took the relaxation's first steps, and DFT finished it. No distortion of lower symmetry was looked for, except any that an order of spins or orbitals brings, so the crystal may be unstable against one.", "The hull is built from a list of measured and predicted phases of these elements, in the same method. Most of those were relaxed by a learned potential and then loosely by DFT, which in a few left the potential's cell as it was.", "The energies of the metals with a U, and of O₂, F₂ and Cl₂, each have a shift that is fitted to measured formation enthalpies.", "A label such as O1 counts that element's sites, in the structure's order.", "The formation energy is relative to fcc Sr (ferromagnetic in r²SCAN, unlike the real metal; the moments lower that metal by about 8 meV per Sr atom), hcp Y (ferromagnetic in r²SCAN, unlike the real metal; the moments lower that metal by about 40 meV per Y atom), Co's fitted energy and O₂'s fitted energy.", "Our list of phases has no other structure of this formula, so none was compared.", "The relaxed crystal is itself among the listed phases, one from the Materials Project.", "Its gap is called direct or indirect in the zone of the magnetic cell, which is twice as large as the crystal's primitive cell and folds its bands.", "In our tests on oxides, the gap in r²SCAN with a U missed measured ones by 0.5 eV on average, and was about as often too wide as too narrow.", "r²SCAN+U can choose the wrong magnetic order, or give one to a crystal that really has none."], "caution": "Some of these results are doubtful; see the notes after them.", "structure": {"cell": {"a": 5.716, "c": 7.912}, "sites": [["Sr", "4d", 0, 0.5, 0.25], ["Y", "2a", 0, 0, 0], ["Co", "2b", 0, 0, 0.5], ["O", "4e", 0, 0, 0.2754], ["O", "8h", 0.2677, 0.2677, 0]], "relaxed_in": "r²SCAN+U (U = 2.3 eV on Co)", "before_relaxation": {"source": "a calculated one from the Materials Project", "space_group": "I4/mmm", "cell": {"a": 5.79, "c": 7.974}, "sites": [["Sr", "4d", 0, 0.5, 0.25], ["Y", "2a", 0, 0, 0], ["Co", "2b", 0, 0, 0.5], ["O", "4e", 0, 0, 0.2763], ["O", "8h", 0.2672, 0.2672, 0]]}}, "values": {"formation_energy_eV_per_atom": -2.505, "energy_above_hull_meV_per_atom": 106, "band_gap_eV": 0.71, "gap_is_direct": false, "least_direct_gap_eV": 0.78, "density_g_per_cm3": 5.38, "volume_Å3_per_atom": 12.93, "magnetic_order": "antiferromagnetic", "kind_of_order_is_decided_in_this_method": true, "net_moment_μB_per_formula_unit": 0.0, "dimensions_of_bonding": 3, "is_polar": false, "nearest_neighbours_Å": {"Co–O": 1.78, "Y–O": 2.16, "Sr–O": 2.83}, "neighbours": {"Sr": "12 O (8 at 2.83 and 4 at 2.87 Å) [SrO₁₂ cuboctahedron]", "Y": "6 O (4 at 2.16 and 2 at 2.18 Å) [YO₆ octahedron]", "Co": "6 O (2 at 1.78 and 4 at 1.88 Å) [CoO₆ octahedron]", "O1": "1 Co at 1.78 Å, 1 Y at 2.18 Å and 4 Sr at 2.87 Å", "O2": "1 Co at 1.88 Å, 1 Y at 2.16 Å and 4 Sr at 2.83 Å"}, "shortest_distances_of_other_pairs_Å": {"Sr–Y": 3.48, "Sr–Co": 3.48, "Sr–Sr": 3.96, "Y–Co": 3.96}, "lowest_mixture_of_other_formulas": [{"formula": "Sr6Co5O15", "space_group": "R3", "share_of_atoms": 0.52, "formation_energy_eV_per_atom": -2.112, "structure_is_from": "the Materials Project"}, {"formula": "SrO2", "space_group": "C2/c", "share_of_atoms": 0.21, "formation_energy_eV_per_atom": -2.196, "structure_is_from": "OQMD"}, {"formula": "Y2O3", "space_group": "Ia-3", "share_of_atoms": 0.2, "formation_energy_eV_per_atom": -3.96, "structure_is_from": "the Materials Project"}, {"formula": "SrY2O4", "space_group": "Pnma", "share_of_atoms": 0.07, "formation_energy_eV_per_atom": -3.711, "structure_is_from": "the Materials Project"}], "energy_above_that_mixture_meV_per_atom": 106}, "notes_on_the_results": {"notes": ["Through its 12 O, Sr shares faces with 6 Sr, 4 Y and 4 Co, and corners with 12 Sr. Through its 6 O, Y shares faces with 8 Sr, and corners with 6 Co. Through its 6 O, Co shares faces with 8 Sr, and corners with 6 Y.", "The SrO₂ in the mixture lies 9 meV per atom below a measured form, which is in space group I4/mmm (COD 1010114).", "Occupations of the d shells' natural orbitals, out of 1 for each spin, with U = 2.3 eV on Co: Co, majority 1.00, 0.99 × 2, 0.68, 0.66 and minority 1.00, 0.54, 0.44, 0.30 × 2.", "The electrons with a U may settle in several states, and this is the lowest that a search found in this cell."]}, "run_times": {"relaxation_and_ground_state": ["The learned potential PET-OMat, first guess at the structure, which DFT may not use (10 atoms): 7 s on 4 vCPUs (AMD EPYC).", "r²SCAN+U single point, 23 runs: from 6 s (10 atoms, 5×5×5 k-mesh, light settings) to 23 s (20 atoms, 96 k-points, spin-polarised, light settings) on 4 vCPUs (AMD EPYC), summing to 4.9 min.", "r²SCAN+U single point, 3 runs (20 atoms, spin-polarised): from 14 s (108 k-points, light settings) to 14 s (150 k-points) on 16 vCPUs (AMD EPYC), summing to 42 s.", "r²SCAN+U search for the lowest filling of the orbitals, 3 runs (spin-polarised, light settings): from 9 s (20 atoms, 18 k-points) to 2.4 min (10 atoms, 16 k-points) on 4 vCPUs (AMD EPYC), summing to 2.9 min.", "r²SCAN+U relaxation, 2 runs (10 atoms, 5×5×5 k-mesh, spin-polarised): 15 s (4 steps) and 18 s (6 steps) on 4 vCPUs (AMD EPYC).", "r²SCAN+U relaxation, 5 runs (spin-polarised): from 10 s (10 atoms, 7×7×7 k-mesh, 2 steps) to 14 s (20 atoms, 72 k-points, 6 steps) on 16 vCPUs, summing to 57 s.", "r²SCAN+U single point with band energies, 2 runs (20 atoms, 150 k-points, spin-polarised): 16 s (bands at 28 k-points) and 21 s (bands at 79 k-points) on 16 vCPUs (AMD EPYC).", "Together these used 70 vCPU-minutes."]}}